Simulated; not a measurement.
{"formula": "Ga3BN4", "space_group": "Cm", "property": "surface energy and band edges", "of": {"face": "(1 1 0)", "terminations": ["half a plane of Ga, with N at 0.15 Å, Ga at 0.70 Å and N at 0.84 Å beneath it as cut", "half a plane of Ga, with N at 0.58 Å and B at 0.77 Å beneath it as cut"]}, "method": {"name": "r²SCAN on a slab", "program": "dft"}, "notes": ["The cut leaves half of one plane on each side, and a face that ends in a whole plane can have very different values.", "The cut breaks 14.7 Ga–N (1.86 to 1.98 Å) and 3.7 B–N (1.80 Å) bonds per nm², for the two new faces together.", "The slab's two sides differ, so its energy and stress are their means, and any pair of numbers is in the order of the terminations.", "The slab is bare and stoichiometric. A learned potential (PET-OMat) chose its cut.", "The remaining notes are on the crystal's structure and ground state.", "The gap in r²SCAN is typically 20 to 30% too narrow, by our tests."], "caution": "Some of these results are doubtful; see the notes after them.", "values": {"mean_surface_energy_J_per_m2": null, "ionisation_energy_eV": null, "electron_affinity_eV": null}, "structure": {"cell": {"a": 11.122, "b": 3.045, "c": 5.264, "beta": 117}, "sites": [["Ga", "2a", 0, 0, 0], ["Ga", "2a", 0.2404, 0, 0.5795], ["Ga", "2a", 0.4822, 0, 0.4809], ["B", "2a", 0.7351, 0, 0.0501], ["N", "2a", 0.0517, 0, 0.3894], ["N", "2a", 0.2871, 0, 0.256], ["N", "2a", 0.5748, 0, 0.8993], ["N", "2a", 0.8011, 0, 0.8373]], "relaxed_in": "r²SCAN", "starting_structure": "an ordered model of a disordered alloy, made by putting other elements into a structure from the Materials Project or the Crystallography Open Database and relaxing it with the learned potential PET-OMat", "slab": {"atoms": 96, "thickness_A": 17.5, "surface_cell": {"a": 5.86, "b": 9.36, "gamma": 84.2}}}, "ground_state": {"method": "r²SCAN", "program": "dft", "energy_above_hull_meV_per_atom": 271, "magnetic_order": "none"}, "notes_on_the_results": {"notes": ["As cut, the slab has an electric field inside, from a polar cut or from charge that passes between its sides, and it wasn't relaxed. Another termination of this face needn't have one. Such a field tilts a slab's levels, and makes its energy depend on its thickness. So its figures are unreliable, and none is given as a value.", "The remaining notes are on the crystal's structure and ground state.", "Another structure of this formula, one from the Materials Project in space group P-43m, lies 45 meV per atom below the crystal."], "on_the_method": {"known_error": "None applies, since it gives no value."}}, "run_times": {"this_property": ["The learned potential PET-OMat, first guess at the structure, which DFT may not use (8 atoms): 9 s on 4 vCPUs (Intel Xeon).", "The learned potential PET-OMat, screening and relaxations of candidate slabs, 5 runs (at most 128 atoms): from 76 s (1 face) to 8.0 min (14 faces) on 16 vCPUs, summing to 16 min.", "r²SCAN relaxation in a fixed cell, 5 runs (cell with vacuum): from 28 s (56 atoms, 8 k-points, 5 steps) to 72 s (48 atoms, 49 k-points, 6 steps) on 16 vCPUs (AMD EPYC), summing to 3.6 min.", "r²SCAN single point, 16 runs: from 15 s (32 atoms, 16 k-points, cell with vacuum) to 4.7 min (96 atoms, 60 k-points, cell with vacuum) on 16 vCPUs (AMD EPYC), summing to 20 min.", "r²SCAN single point, 7 runs: from 7 s (8 atoms, 160 k-points) to 37 s (56 atoms, 6 k-points, cell with vacuum) on 4 vCPUs (AMD EPYC), summing to 1.7 min.", "r²SCAN single point with band energies (88 atoms, 12 k-points, bands at 22 k-points, cell with vacuum): 1.7 min on 16 vCPUs (AMD EPYC).", "r²SCAN single point with band energies, 2 runs (8 atoms, bands at 1 k-point): 6 s (108 k-points) and 7 s (135 k-points) on 4 vCPUs (AMD EPYC).", "HSE06 single point (8 atoms, 135 k-points): 15 s on 16 vCPUs (Intel Xeon).", "HSE06 single point, 2 runs (cell with vacuum): 8.5 min (32 atoms, 16 k-points) and 10 min (56 atoms, 6 k-points) on 16 vCPUs (AMD EPYC).", "Together these used 16 vCPU-hours.", "These runs were for 6 cuts of its faces together."]}}